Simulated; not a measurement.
{"material": "amorphous SiO₂/largely crystalline HfO₂ with an oxide layer of 50% Ce and 50% Zr", "family": "dipole layers between amorphous silica and largely crystalline hafnia", "design": {"dopant": "Ce", "codopant": "Zr", "share": 50}, "added_cations_1e14_per_cm2": {"Ce": 3.63, "Zr": 3.63}, "method": "Learned potentials made this structure. NEP89 quenched the two films, and PET-MAD relaxed them, and then, with every mass set to 25 u, melted the middle of the stack at 5000 K, held it at 3200 K for 4.5 ps, cooled it to 1400 K in 9 ps and then to 100 K, and relaxed it. r²SCAN at 500 eV (PAW, Γ point, dipole correction) then relaxed it for up to 12 steps, towards 0.12 eV/Å. Atoms tagged 0 stayed where the potentials put them, and those tagged 2 moved as one body. The undoped stacks' and crystalline oxides' values were calculated beforehand in the DFT code, with the same PAW files. A threshold shift is the vacuum step of a blank, which is the same stack with a layer of HfO₂, less this stack's.", "check_against_measurements": "This method missed its check: for six elements, differences between mean shifts were 0.32 V off, where 0.25 was allowed and predicting no change gives 0.44. That supports a large change's direction, and not its size. The other quantities are unchecked. No measured shift was compared for Ce. No measured shift was compared for Zr.", "limits": "There is no silicon channel, gate metal or fixed charge, and the layer was put at the interface by hand. The potentials have no explicit long-range electrostatics. PET-MAD's energies favour large dipoles more than r²SCAN's do, so it probably exaggerates differences between layers. The slab's free faces can set its gap. The melt's height is fixed by an assumed volume for each oxide, which the added thickness mostly repeats.", "note": "This is one small glass. Its step scatters from glass to glass by 0.6 to 1.2 V, depending on the layer, so only the mean of many is a prediction. A state's shares are as the DFT code divides it among the atoms, and another division would give other shares.", "zero_of_the_shifts": "The blank only adds HfO₂ to HfO₂, which should shift nothing, yet its vacuum step lies 0.26 ± 0.05 V from that of the stack with no layer, for an unknown cause. So the zero of these shifts is unsure by about that much, and those from the blank were mostly more negative than the measured ones.", "threshold_shift_of_all_cells_V": {"mean": -0.404, "standard_error": 0.06, "cells": 124, "mean_from_the_stack_with_no_layer": -0.144}, "r2SCAN": {"vacuum_step_hafnia_less_silica_eV": -0.728, "slab_gap_eV": 0.783, "highest_filled_state_shares": {"O": 0.94, "Si": 0.0, "Hf": 0.05, "Ce": 0.01, "Zr": 0.0}, "lowest_empty_state_shares": {"O": 0.03, "Si": 0.0, "Hf": 0.0, "Ce": 0.97, "Zr": 0.0}, "threshold_shift_V": -0.898, "largest_force_left_eV_per_angstrom": 0.083, "dopants": {"Ce": {"effective_coordination_number": 5.01, "oxygen_bond_angstrom": 2.23, "share_of_its_oxygens_on_Si": 0.37, "share_of_its_oxygens_on_Hf": 0.53}, "Zr": {"effective_coordination_number": 5.47, "oxygen_bond_angstrom": 2.094, "share_of_its_oxygens_on_Si": 0.33, "share_of_its_oxygens_on_Hf": 0.62}}, "Si_O_Si_bridges": 42, "oxygens_on_one_Si": 12, "O_O_bonds": 0}, "structure_from_the_learned_potentials": {"cell_angstrom": [10.5, 10.5, 29.0], "elements": "O Si O O O O O O O O O O O Si Si Si O O Si Si O O O O Si Si O Si Si O Si O Si O O O O Si O Si Si O O O Si O O O O O Si O O O O O O O Si O Si O Si O O Si Si Si Si O O O O Hf O O O Hf O O O Hf O O Hf O O Hf Hf O O Hf O O O O Hf O O O O Hf Hf O Hf O Hf Hf O Hf O O O Hf O O Hf O O Hf O O O Hf Hf O Hf O O O O Hf Hf O O Hf O O O O O Hf O O O O Ce O O O O O Zr O O Zr O O Zr O Ce O Zr O O Ce Ce O", "tags": "100110001110111100110010000011100110110001111101011010011110000111001100121121222111221122211111122121222221211212221121221121112212211221112221111111111111111111111111", "positions_angstrom": [[4.956, 9.394, 12.802], [8.002, 7.991, 5.887], [7.133, 3.147, 7.258], [7.838, 6.608, 9.331], [1.194, 6.74, 12.713], [8.863, 3.274, 5.35], [6.727, 7.056, 5.501], [1.797, 2.548, 8.337], [7.674, 8.144, 11.894], [8.772, 2.708, 11.409], [4.112, 7.911, 9.537], [3.029, 1.208, 6.423], [8.276, 0.152, 11.309], [6.231, 3.189, 13.816], [10.214, 1.728, 14.3], [4.965, 8.123, 13.814], [7.755, 9.486, 5.226], [6.931, 1.698, 5.002], [7.256, 3.006, 10.852], [3.642, 10.107, 12.109], [6.109, 5.636, 7.634], [7.339, 0.576, 7.362], [0.254, 3.866, 10.046], [2.779, 5.827, 8.239], [5.842, 5.8, 6.046], [6.678, 1.872, 8.129], [9.803, 2.257, 7.806], [6.895, 0.259, 5.803], [4.741, 9.383, 9.477], [3.862, 7.056, 13.19], [2.626, 7.25, 12.141], [10.271, 7.116, 8.018], [10.006, 3.238, 6.488], [8.851, 8.252, 14.323], [6.987, 4.469, 14.46], [5.298, 10.439, 5.805], [7.244, 4.343, 9.968], [7.763, 9.236, 10.716], [10.113, 4.796, 6.934], [2.876, 5.554, 6.639], [8.895, 7.682, 8.677], [6.932, 1.887, 9.712], [9.753, 3.293, 14.114], [6.358, 9.331, 9.852], [7.951, 7.345, 13.288], [10.234, 1.045, 12.807], [8.03, 8.326, 7.472], [2.717, 6.278, 10.829], [1.516, 6.285, 6.054], [6.052, 1.155, 17.813], [9.486, 1.217, 11.383], [4.183, 9.732, 7.971], [6.354, 3.038, 12.168], [0.881, 2.665, 5.838], [4.234, 6.1, 5.916], [9.057, 8.804, 9.802], [2.505, 8.885, 11.985], [4.071, 10.387, 10.556], [3.673, 6.37, 9.525], [3.01, 3.944, 6.446], [10.464, 6.344, 6.595], [6.355, 4.455, 5.231], [4.367, 0.51, 7.009], [1.214, 1.542, 14.915], [0.019, 1.256, 10.126], [6.58, 5.586, 9.184], [2.219, 2.569, 6.757], [7.271, 3.165, 5.646], [0.343, 2.527, 9.115], [5.096, 5.647, 9.872], [9.401, 7.14, 5.588], [5.075, 1.674, 7.911], [7.136, 9.92, 20.189], [9.064, 10.024, 23.571], [2.042, 9.42, 14.922], [4.933, 9.393, 18.917], [5.564, 8.561, 22.177], [9.134, 5.965, 19.887], [2.064, 0.784, 21.991], [2.065, 3.309, 22.179], [7.314, 0.818, 23.946], [5.657, 7.393, 19.399], [1.909, 9.69, 18.289], [0.362, 4.699, 19.875], [7.313, 7.442, 22.467], [3.812, 6.069, 23.938], [4.96, 2.94, 19.436], [1.691, 0.604, 19.799], [2.064, 10.026, 23.572], [3.815, 8.876, 23.998], [9.062, 0.778, 21.988], [1.619, 0.111, 16.458], [9.397, 6.918, 18.177], [5.213, 3.637, 16.972], [7.279, 2.009, 20.284], [7.421, 7.134, 20.335], [5.643, 0.715, 19.829], [3.814, 0.818, 23.942], [2.064, 8.559, 22.18], [4.648, 3.436, 14.033], [5.565, 6.035, 21.985], [2.086, 5.855, 19.809], [3.814, 2.194, 22.471], [9.064, 3.304, 22.182], [5.564, 4.778, 23.567], [7.311, 3.628, 23.997], [3.812, 7.445, 22.469], [10.238, 3.117, 18.671], [7.313, 8.876, 23.994], [1.842, 5.179, 16.656], [10.497, 4.083, 16.937], [0.315, 3.625, 23.997], [6.97, 9.963, 16.144], [5.565, 10.027, 23.571], [9.066, 8.555, 22.179], [0.311, 6.066, 23.947], [8.81, 0.354, 19.887], [3.805, 7.017, 20.234], [9.067, 6.028, 21.986], [0.314, 8.419, 18.634], [2.058, 6.033, 21.988], [3.815, 3.628, 23.997], [8.973, 1.576, 18.231], [5.138, 9.723, 16.928], [0.314, 7.439, 22.472], [2.678, 3.41, 16.001], [6.611, 3.612, 18.604], [4.652, 8.582, 15.314], [0.315, 8.875, 23.998], [7.313, 6.069, 23.938], [2.641, 4.364, 18.493], [2.064, 4.777, 23.57], [7.313, 2.191, 22.472], [0.401, 7.188, 20.348], [3.59, 1.094, 19.902], [0.314, 2.19, 22.471], [5.564, 3.31, 22.176], [8.981, 9.425, 18.351], [0.15, 9.822, 20.168], [0.23, 1.96, 20.35], [5.567, 0.784, 21.99], [9.064, 4.776, 23.571], [0.312, 0.816, 23.942], [6.056, 7.786, 17.408], [3.219, 0.943, 12.879], [8.485, 4.207, 19.251], [5.567, 5.655, 16.095], [3.565, 6.011, 16.018], [0.152, 8.919, 16.523], [1.465, 1.774, 18.063], [7.846, 3.454, 16.773], [7.844, 6.219, 16.088], [3.657, 2.626, 17.835], [1.719, 3.744, 12.892], [0.386, 6.011, 15.386], [8.981, 4.688, 15.521], [1.644, 6.762, 18.086], [9.364, 0.924, 15.401], [7.647, 1.423, 16.346], [3.581, 0.668, 16.653], [0.621, 8.015, 14.528], [5.995, 5.525, 18.592], [2.862, 2.607, 14.042], [6.758, 1.884, 14.611], [6.388, 7.276, 13.886], [0.065, 4.662, 12.098], [8.259, 8.26, 16.699], [8.828, 5.968, 13.098]]}, "structure_after_r2SCAN": {"cell_angstrom": [10.5, 10.5, 29.0], "elements": "O Si O O O O O O O O O O O Si Si Si O O Si Si O O O O Si Si O Si Si O Si O Si O O O O Si O Si Si O O O Si O O O O O Si O O O O O O O Si O Si O Si O O Si Si Si Si O O O O Hf O O O Hf O O O Hf O O Hf O O Hf Hf O O Hf O O O O Hf O O O O Hf Hf O Hf O Hf Hf O Hf O O O Hf O O Hf O O Hf O O O Hf Hf O Hf O O O O Hf Hf O O Hf O O O O O Hf O O O O Ce O O O O O Zr O O Zr O O Zr O Ce O Zr O O Ce Ce O", "tags": "100110001110111100110010000011100110110001111101011010011110000111001100121121222111221122211111122121222221211212221121221121112212211221112221111111111111111111111111", "positions_angstrom": [[4.72, 9.178, 12.742], [8.002, 7.991, 5.887], [7.133, 3.147, 7.258], [7.868, 6.559, 9.305], [0.938, 6.564, 12.552], [8.863, 3.274, 5.35], [6.727, 7.056, 5.501], [1.797, 2.548, 8.337], [7.441, 8.094, 11.8], [8.671, 2.651, 11.41], [4.019, 7.891, 9.544], [3.029, 1.208, 6.423], [8.136, 0.119, 11.253], [5.935, 2.906, 13.69], [9.939, 1.503, 14.227], [4.682, 7.889, 13.72], [7.755, 9.486, 5.226], [6.931, 1.698, 5.002], [7.157, 2.952, 10.84], [3.434, 9.918, 12.04], [6.109, 5.636, 7.634], [7.339, 0.576, 7.362], [0.166, 3.818, 10.042], [2.779, 5.827, 8.239], [5.842, 5.8, 6.046], [6.678, 1.872, 8.129], [9.803, 2.257, 7.806], [6.895, 0.259, 5.803], [4.661, 9.35, 9.472], [3.573, 6.834, 13.126], [2.392, 7.086, 12.041], [10.271, 7.116, 8.018], [10.006, 3.238, 6.488], [8.527, 7.972, 14.229], [6.734, 4.158, 14.313], [5.298, 10.439, 5.805], [7.188, 4.317, 10.002], [7.645, 9.203, 10.661], [10.113, 4.796, 6.934], [2.876, 5.554, 6.639], [8.895, 7.682, 8.677], [6.937, 1.846, 9.688], [9.456, 3.056, 14.037], [6.279, 9.317, 9.77], [7.647, 7.166, 13.113], [10.096, 0.885, 12.723], [8.03, 8.326, 7.472], [2.638, 6.133, 10.761], [1.516, 6.285, 6.054], [5.623, 0.763, 17.666], [9.374, 1.146, 11.313], [4.183, 9.732, 7.971], [6.146, 2.827, 12.056], [0.881, 2.665, 5.838], [4.234, 6.1, 5.916], [9.001, 8.782, 9.825], [2.311, 8.708, 11.834], [3.953, 10.326, 10.549], [3.653, 6.338, 9.528], [3.01, 3.944, 6.446], [10.464, 6.344, 6.595], [6.355, 4.455, 5.231], [4.367, 0.51, 7.009], [0.917, 1.297, 14.866], [-0.054, 1.223, 10.093], [6.577, 5.574, 9.186], [2.219, 2.569, 6.757], [7.271, 3.165, 5.646], [0.328, 2.499, 9.104], [5.102, 5.675, 9.878], [9.401, 7.14, 5.588], [5.075, 1.674, 7.911], [6.632, 9.503, 20.02], [8.538, 9.57, 23.413], [1.633, 9.136, 14.784], [4.414, 9.029, 18.783], [5.038, 8.106, 22.02], [8.65, 5.58, 19.731], [1.538, 0.329, 21.833], [1.538, 2.854, 22.021], [6.788, 0.363, 23.789], [5.168, 7.015, 19.245], [1.458, 9.326, 18.168], [-0.126, 4.302, 19.715], [6.787, 6.988, 22.309], [3.286, 5.614, 23.781], [4.496, 2.56, 19.266], [1.212, 0.216, 19.671], [1.538, 9.571, 23.414], [3.289, 8.422, 23.841], [8.536, 0.324, 21.83], [1.183, -0.208, 16.358], [8.954, 6.524, 18.005], [4.804, 3.237, 16.81], [6.789, 1.592, 20.119], [6.916, 6.705, 20.162], [5.141, 0.326, 19.698], [3.288, 0.364, 23.784], [1.538, 8.104, 22.022], [4.36, 3.234, 13.905], [5.038, 5.58, 21.828], [1.592, 5.468, 19.674], [3.288, 1.739, 22.314], [8.538, 2.849, 22.025], [5.038, 4.323, 23.41], [6.785, 3.174, 23.839], [3.286, 6.99, 22.311], [9.752, 2.726, 18.545], [6.787, 8.422, 23.836], [1.416, 4.838, 16.539], [10.103, 3.73, 16.84], [-0.211, 3.171, 23.839], [6.57, 9.62, 15.972], [5.039, 9.572, 23.413], [8.539, 8.101, 22.021], [-0.215, 5.612, 23.789], [8.311, -0.06, 19.736], [3.305, 6.613, 20.069], [8.541, 5.573, 21.828], [-0.146, 8.044, 18.495], [1.532, 5.578, 21.831], [3.288, 3.173, 23.839], [8.485, 1.181, 18.071], [4.728, 9.414, 16.824], [-0.213, 6.984, 22.315], [2.334, 3.123, 15.891], [6.157, 3.212, 18.452], [4.286, 8.29, 15.205], [-0.212, 8.42, 23.841], [6.787, 5.615, 23.781], [2.195, 4.006, 18.366], [1.537, 4.322, 23.412], [6.787, 1.736, 22.315], [-0.1, 6.786, 20.188], [3.096, 0.769, 19.846], [-0.212, 1.736, 22.313], [5.038, 2.856, 22.019], [8.524, 9.036, 18.204], [-0.328, 9.422, 20.026], [-0.296, 1.539, 20.188], [5.04, 0.33, 21.832], [8.538, 4.321, 23.413], [-0.214, 0.361, 23.785], [5.64, 7.462, 17.285], [2.957, 0.71, 12.848], [8.003, 3.823, 19.114], [5.13, 5.25, 15.965], [3.135, 5.722, 15.907], [-0.255, 8.587, 16.389], [1.006, 1.413, 17.927], [7.43, 3.086, 16.651], [7.392, 5.859, 15.958], [3.19, 2.28, 17.706], [1.443, 3.544, 12.867], [-0.02, 5.608, 15.178], [8.584, 4.33, 15.486], [1.178, 6.393, 17.932], [9.037, 0.662, 15.26], [7.263, 1.038, 16.199], [3.146, 0.332, 16.56], [0.268, 7.68, 14.461], [5.507, 5.15, 18.382], [2.577, 2.358, 13.97], [6.383, 1.561, 14.461], [6.105, 7.049, 13.721], [-0.198, 4.52, 12.104], [7.802, 7.885, 16.548], [8.508, 5.809, 12.789]]}, "run_times": ["melt and quench of 2 cells with the learned potential PET-MAD, 64 runs (168 atoms): 3,961 to 6,236 s each on 4 vCPUs (AMD EPYC, Intel Xeon).", "r²SCAN relaxation, 126 runs (168 atoms): 419 to 7,261 s each on 16 vCPUs (AMD EPYC, Intel Xeon).", "HSE06 single point, 4 runs (168 atoms): 572 to 2,660 s each on 16 vCPUs (AMD EPYC, Intel Xeon).", "r²SCAN relaxation, with no result as it passed its time limit: 21,604 s on 16 vCPUs (AMD EPYC)."]}